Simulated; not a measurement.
{"formula": "PbMnCl6", "space_group": "R-3m", "property": "relaxed structure and formation energy", "method": {"name": "r²SCAN+U+rVV10 (U = 1.7 eV on Mn)", "program": "dft", "known_error": "On oxides and halides with a U in our tests, it missed measured formation enthalpies by 0.03 eV per atom and volumes by 2% on average. Its competing phases and elements may have used any of our builds. Put on one zero, their energies agreed within 0.13 meV per atom in nine of ten, but about one magnetic run in fifty ended in another state."}, "notes": ["A learned potential took the relaxation's first steps, and DFT finished it. No distortion of lower symmetry was looked for, except any that an order of spins or orbitals brings, so the crystal may be unstable against one.", "The values with spin–orbit coupling rest on a further run, with no atom moved and the spins started along c. All the others leave it out. In our tests on four compounds of Pb, formation energies lay 0.12 eV per atom below measured enthalpies on average without the coupling, and 0.03 below with it.", "The hull is built from a list of measured and predicted phases of these elements, in the same method. Most of those were relaxed by a learned potential and then loosely by DFT, which in a few left the potential's cell as it was.", "The energies of the metals with a U, and of O₂, F₂ and Cl₂, each have a shift that is fitted to measured formation enthalpies.", "The formation energy is relative to fcc Pb, Mn's fitted energy and Cl₂'s fitted energy.", "Its gap is called direct or indirect in the zone of the magnetic cell, which is 4 times as large as the crystal's primitive cell and folds its bands.", "In our tests on five chlorides and bromides, the gap in r²SCAN with a U was up to 1.5 eV too narrow.", "r²SCAN+U+rVV10 can choose the wrong magnetic order, or give one to a crystal that really has none."], "structure": {"cell": {"a": 9.792, "c": 7.367}, "sites": [["Pb", "3a", 0, 0, 0], ["Mn", "3b", 0, 0, 0.5], ["Cl", "18h", 0.1089, 0.8911, 0.6814]], "relaxed_in": "r²SCAN+U+rVV10 (U = 1.7 eV on Mn)", "before_relaxation": {"source": "a calculated one, made by putting other elements into a structure from the Materials Project or the Crystallography Open Database and relaxing it with the learned potential PET-OMat", "space_group": "R-3m", "cell": {"a": 11.318, "c": 7.134}, "sites": [["Pb", "3a", 0, 0, 0], ["Mn", "3b", 0, 0, 0.5], ["Cl", "18h", 0.0951, 0.9049, 0.6863]]}}, "values": {"formation_energy_eV_per_atom": -1.063, "energy_above_hull_meV_per_atom": 85, "band_gap_eV": 1.19, "gap_is_direct": true, "least_direct_gap_eV": 1.19, "density_g_per_cm3": 3.87, "volume_Å3_per_atom": 25.49, "magnetic_order": "antiferromagnetic", "kind_of_order_is_decided_in_this_method": true, "net_moment_μB_per_formula_unit": 0.0, "formation_energy_with_spin_orbit_eV_per_atom": -1.022, "band_gap_with_spin_orbit_eV": 1.17, "dimensions_of_bonding": 1, "is_polar": false, "nearest_neighbours_Å": {"Mn–Cl": 2.28, "Pb–Cl": 2.99}, "neighbours": {"Pb": "6 Cl at 2.99 Å", "Mn": "6 Cl at 2.28 Å [MnCl₆ octahedron]", "Cl": "1 Mn at 2.28 Å and 1 Pb at 2.99 Å (Mn–Cl–Pb 88°)"}, "shortest_distances_of_other_pairs_Å": {"Pb–Mn": 3.68}, "lowest_mixture_of_other_formulas": [{"formula": "MnCl3", "space_group": "P-1", "share_of_atoms": 0.5, "formation_energy_eV_per_atom": -1.253, "structure_is_by_analogy": true}, {"formula": "PbCl2", "space_group": "Pnma", "share_of_atoms": 0.375, "formation_energy_eV_per_atom": -1.389, "structure_is_from": "the Materials Project"}, {"formula": "Cl2", "share_of_atoms": 0.125}], "energy_above_that_mixture_meV_per_atom": 85}, "notes_on_the_results": {"notes": ["Through its 6 Cl, Pb shares faces with 2 Mn. Through its 6 Cl, Mn shares faces with 2 Pb.", "The strongest bonds, judged by their lengths, form chains, and the shortest contact between those is Cl–Cl at 2.98 Å.", "Another structure of this formula, one built by analogy with a form of BaMnCl₆, in space group C2/c, lies 70 meV per atom below the crystal. That structure has a formation energy of −1.133 eV per atom and 24.4 Å³ per atom, and is listed with 16 atoms in its primitive cell. On its own mesh of k-points, that structure's gap is 1.2 eV in r²SCAN+U+rVV10 (a full calculation may find another magnetic order, and a gap that differs by about 1 eV).", "Occupations of the d shells' natural orbitals, out of 1 for each spin, with U = 1.7 eV on Mn: Mn, majority 1.00 × 3, 0.64 × 2 and minority 0.32 × 2, 0.10, 0.09 × 2."]}, "run_times": {"relaxation_and_ground_state": ["r²SCAN+U+rVV10 single point, 13 runs (spin-polarised): from 9 s (8 atoms, 32 k-points) to 33 s (16 atoms, 64 k-points, light settings) on 4 vCPUs, summing to 3.5 min.", "r²SCAN+U+rVV10 relaxation, 4 runs (8 atoms, spin-polarised): from 15 s (6×6×6 k-mesh, 2 steps) to 32 s (100 k-points, 2 steps) on 4 vCPUs (Intel Xeon), summing to 92 s.", "r²SCAN+U+rVV10 relaxation (32 atoms, 4×4×4 k-mesh, spin-polarised, 3 steps): 4 s on one H100 GPU.", "r²SCAN+U+rVV10 relaxation (16 atoms, 128 k-points, spin-polarised, 3 steps): 28 s on 16 vCPUs (Intel Xeon).", "r²SCAN+U+rVV10 single point with band energies (32 atoms, 4×4×4 k-mesh, bands at 26 k-points, spin-polarised): 27 s on 16 vCPUs (AMD EPYC).", "r²SCAN+U+rVV10 single point with band energies, 2 runs (32 atoms, spin-polarised): 36 s (2×2×2 k-mesh, bands at 10 k-points) and 41 s (4×4×4 k-mesh, bands at 3 k-points) on 4 vCPUs.", "r²SCAN+U+rVV10+SOC single point with band energies (32 atoms, 2×2×2 k-mesh, bands at 10 k-points): 42 s on 16 vCPUs (AMD EPYC).", "Together these used 51 vCPU-minutes and 4 s of an H100."]}}